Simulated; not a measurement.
{"formula": "HgSe", "space_group": "F-43m", "property": "a first look at the phonon spectrum and its stability", "method": {"name": "harmonic phonons in a learned potential, starting from the crystal as relaxed in r²SCAN+rVV10", "program": "the learned potential PET-OMat", "settings": {"potential": "PET-OMat"}, "run_in": "PET-OMat", "by_quantity": ["standard entropy: PET-OMat, harmonic, on a structure that the potential relaxed and DFT didn't, at 298 K", "heat capacity: PET-OMat, harmonic, at constant volume, on a structure that the potential relaxed and DFT didn't, at 298 K", "highest phonon at Γ without LO–TO splitting: PET-OMat, harmonic, on a structure that the potential relaxed and DFT didn't"], "in_general": "The potential, and not DFT, relaxes the crystal. Force constants come from moving each atom in a supercell. A potential has no electric fields or spins, so the LO–TO splitting is missing. In PET-MAD, 14 of 217 non-magnetic crystals known at room temperature have imaginary modes, and nine in ten of the stable ones' entropies lie within 8% of measured ones (CRC Handbook; Robie and Hemingway, 1995). The potential gives the forces, and no DFT is run. Our own scripts relax the crystal, and find the force constants and frequencies at the calculated wavevectors. phonopy interpolates, and the scripts sum over its modes."}, "notes": ["Dispersion: every mode's frequency in cm⁻¹ along three lines from Γ, in the reciprocal axes of the conventional cell, up to the wave that doubles the primitive cell. A point with * is interpolated."], "values": {"has_no_imaginary_phonon_by_a_learned_potential": true, "lowest_optical_phonon_at_Γ_(negative_if_imaginary)_by_a_learned_potential_in_cm⁻¹": 115, "highest_phonon_at_Γ_without_the_LO_shift_by_a_learned_potential_in_cm⁻¹": 115, "lowest_phonon_among_the_waves_that_double_the_cell_(negative_if_imaginary)_by_a_learned_potential_in_cm⁻¹": 21, "most_imaginary_phonon_(negative_or_0_if_there_is_none)_by_a_learned_potential_in_cm⁻¹": 0, "top_of_the_phonon_spectrum_by_a_learned_potential_in_cm⁻¹": 164, "mean_phonon_frequency_by_a_learned_potential_in_cm⁻¹": 94, "ratio_of_the_lowest_phonon_gap's_upper_edge_to_its_lower_(1_if_there_is_no_gap)_by_a_learned_potential": 1.27, "zero-point_energy_by_a_learned_potential_in_meV_per_atom": 17.5, "vibrational_entropy_at_298_K_by_a_learned_potential_in_J/(K·mol_of_atoms)": 51.4, "harmonic_heat_capacity_at_298_K_by_a_learned_potential_in_J/(K·mol_of_atoms)": 24.4}, "structure": {"cell": {"a": 6.144}, "sites": [["Hg", "4a", 0, 0, 0], ["Se", "4c", 0.25, 0.25, 0.25]], "relaxed_in": "r²SCAN+rVV10", "starting_structure": "a measured one from the Crystallography Open Database"}, "notes_on_the_results": {"notes": ["Harmonic phonons in the learned potential PET-OMat, which learned PBE, from moving each atom in a supercell at least 21 Å across. The potential itself relaxed the crystal, to 30.77 Å³ per atom, and every value here is for that structure, which DFT didn't relax.", "Stability: no mode is imaginary at the wavevectors that were calculated, and the interpolation finds none between them, though it can miss a weak instability to a uniform strain.", "At Γ the optical modes are at 115 (×3) cm⁻¹. The whole spectrum's top is 164 cm⁻¹.", "On the zone's boundary, where a wave doubles the cell, the lowest mode at each point is 21 cm⁻¹ at X and 23 cm⁻¹ at L. The softest has 88% of its kinetic energy on Hg and 12% on Se, and moves the atoms mostly across the wavevector. Hg moves furthest.", "Branches, with each element's share of their kinetic energy: 3 from 0 to 91 cm⁻¹ (88% Hg, 12% Se); 3 from 115 to 164 cm⁻¹ (88% Se, 12% Hg). The gap between them is 24 cm⁻¹ wide, and the frequency of its upper edge is 1.27 times that of its lower edge.", "The mean frequency is 94 cm⁻¹. By element it is 55 for Hg and 133 for Se. At 298 K the root-mean-square displacement along one axis is 0.188 Å for Hg and 0.140 Å for Se.", "The zero-point energy is 17.5 meV per atom, and the vibrational free energy, with it, is −80 meV per atom at 298 K, −271 at 600 K and −584 at 1000 K. At 298 K the entropy is 51.4 and the heat capacity at constant volume 24.4 J/(K·mol of atoms), which is 98% of 3R. These leave out anharmonicity, thermal expansion and any part of the electrons or spins.", "Along (ζ, 0, 0), ζ = 0: 0 (×3), 115 (×3); ζ = 1/4*: 22 (×2), 32, 123 (×2), 135; ζ = 1/2: 25 (×2), 64, 136 (×2), 151; ζ = 3/4*: 22 (×2), 84, 147 (×2), 153; ζ = 1: 21 (×2), 91, 150 (×2), 153.", "Along (ζ, ζ, 0), ζ = 0: as above; ζ = 1/4: 17, 25, 49, 120, 128, 151; ζ = 1/2: 24, 30, 76, 133, 145, 160; ζ = 3/4: 23, 28, 86, 146, 149, 162; ζ = 1: 21 (×2), 91, 150 (×2), 153.", "Along (ζ, ζ, ζ), ζ = 0: as above; ζ = 1/8*: 16 (×2), 33, 119 (×2), 137; ζ = 1/4*: 22 (×2), 59, 126 (×2), 156; ζ = 3/8*: 23 (×2), 76, 131 (×2), 159; ζ = 1/2: 23 (×2), 81, 132 (×2), 162."]}, "run_times": {"this_calculation": ["The learned potential PET-OMat, relaxation, and finite-displacement phonons in a supercell (256 atoms, 12 displacements): 14 s on 4 vCPUs (AMD EPYC).", "phonopy, phonon spectrum and thermal properties from given force constants (2 atoms): 2 s on 4 vCPUs (AMD EPYC).", "phonopy, phonon dispersion from given force constants (2 atoms): 1 s on 4 vCPUs (AMD EPYC).", "Together these used 68 vCPU-seconds."]}}